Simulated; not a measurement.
{"formula": "Mg4Rh7Ge6", "space_group": "Im-3m", "property": "orbital make-up of the electronic states", "method": {"name": "r²SCAN, with Löwdin's projections of the states", "program": "our DFT code", "known_error": "In our tests on 61 crystals, our DFT code and VASP agreed within 0.05 eV on a centre and 1 point on a share nine times in ten, but another choice of orbitals often changes a share by 10 to 60% of itself, and typically moves a centre by 0.1 eV, or by 0.3 for an early metal's d and 0.7 for a metal's p."}, "notes": ["Our DFT code projects the states on free atoms' orbitals, made orthogonal by Löwdin's method, and our own script averages over energy, so counts and shares are approximate.", "A shell's centre is the mean energy of the middle 80% of its filled states, over all its element's atoms, and its marks are the means around their 10% and 90% points. Its count includes its share of the bonds, so a formally empty shell has one too.", "Energies are from the Fermi level, and states are counted down to −12 eV, or −17 for Ge 4s and Ge 4p. A shell may have gaps between its marks, so its centre is a mean and needn't be a level. Weight in a distant band can pull a mark far out, and the centre too.", "Densities of states are of both spins, and are converged to about 5%, except beside narrow peaks and in dips. Those at the Fermi level are averaged over about 0.1 eV, so beside a steep edge they take in its tail.", "The rest of the states lies in shells that aren't named, such as most elements' outer s, or in no orbital, as between the atoms. Most metals' empty p shells aren't projected on, so their neighbours' counts and shares take in part of that weight."], "structure": {"cell": {"a": 8.073}, "sites": [["Mg", "8c", 0.25, 0.25, 0.25], ["Rh", "2a", 0, 0, 0], ["Rh", "12d", 0.25, 0, 0.5], ["Ge", "12e", 0.3135, 0, 0]], "relaxed_in": "r²SCAN", "starting_structure": "a calculated one from the Alexandria database"}, "values": {"filled_shells": {"Rh 4d": {"electrons_per_atom": 8.5, "centre_eV": -2.42, "lower_mark_eV": -4.7, "upper_mark_eV": -0.7}, "Ge 4s": {"electrons_per_atom": 1.5, "centre_eV": -8.86, "lower_mark_eV": -10.5, "upper_mark_eV": -3.4}, "Ge 4p": {"electrons_per_atom": 3.0, "centre_eV": -3.38, "lower_mark_eV": -6.0, "upper_mark_eV": -0.6}}, "states_at_the_fermi_level_per_eV_per_atom": 0.42, "mean_states_per_eV_per_atom_in_ranges_from_the_fermi_level": {"−1.5 to 0 eV": 0.82, "−0.3 to 0 eV": 0.47, "0 to 0.3 eV": 0.42, "0 to 1.5 eV": 0.25}, "shares_at_the_fermi_level_percent": {"Rh 4d": 47, "Ge 4p": 34, "Ge 4s": 3, "the rest": 17}, "states_at_the_fermi_level_per_eV_per_atom_of_its_element": {"Rh 4d": 0.47, "Ge 4s": 0.032, "Ge 4p": 0.4}}, "ground_state": {"method": "r²SCAN", "program": "our DFT code", "energy_above_hull_meV_per_atom": 15, "magnetic_order": "none"}, "notes_on_the_results": {"notes": ["Within 1.5 eV of the Fermi level the density of states, per eV and atom and averaged over about 0.1 eV, is highest (1.69) at −0.70 eV. It stays above half of that from −0.97 to −0.53 eV. Within 1.5 eV of the Fermi level it is lowest (0.17) at the upper end of that range."]}, "run_times": {"this_property": ["Our DFT code, r²SCAN single point with density of states (17 atoms, 6×6×6 k-mesh, 12×12×12 k-mesh for the density of states): 18 s on 16 vCPUs (AMD EPYC)."]}}